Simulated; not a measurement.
{"formula": "PdTiTe2", "space_group": "P2_1/c", "property": "orbital make-up of the electronic states", "method": {"name": "r²SCAN+rVV10, with Löwdin's projections of the states", "program": "our DFT code", "known_error": "In our tests on 61 crystals, our DFT code and VASP agreed within 0.05 eV on a centre and 1 point on a share nine times in ten, but another choice of orbitals often changes a share by 10 to 60% of itself, and typically moves a centre by 0.1 eV, or by 0.3 for an early metal's d and 0.7 for a metal's p."}, "notes": ["Our DFT code projects the states on free atoms' orbitals, made orthogonal by Löwdin's method, and our own script averages over energy, so counts and shares are approximate.", "A shell's centre is the mean energy of the middle 80% of its filled states, over all its element's atoms, and its marks are the means around their 10% and 90% points. Its count includes its share of the bonds, so a formally empty shell has one too.", "Energies are from the Fermi level, and states are counted down to −12 eV, or −17 for Ti 3d, Te 5s and Te 5p. A shell may have gaps between its marks, so its centre is a mean and needn't be a level. Weight in a distant band can pull a mark far out, and the centre too.", "Densities of states are of both spins, and are converged to about 5%, except beside narrow peaks and in dips. Those at the Fermi level are averaged over about 0.1 eV, so beside a steep edge they take in its tail.", "The rest of the states lies in shells that aren't named, such as most elements' outer s, or in no orbital, as between the atoms. Most metals' empty p shells aren't projected on, so their neighbours' counts and shares take in part of that weight.", "These states are calculated without spin–orbit coupling, which would split Te 5p."], "caution": "The crystal's structure or ground state is in some doubt; see the notes after the results.", "values": {"filled_shells": {"Pd 4d": {"electrons_per_atom": 9.3, "centre_eV": -3.55, "lower_mark_eV": -5.1, "upper_mark_eV": -1.4}, "Ti 3d": {"electrons_per_atom": 2.8, "centre_eV": -2.12, "lower_mark_eV": -5.4, "upper_mark_eV": -0.6}, "Te 5s": {"electrons_per_atom": 1.8, "centre_eV": -11.42, "lower_mark_eV": -12.2, "upper_mark_eV": -6.8}, "Te 5p": {"electrons_per_atom": 4.3, "centre_eV": -3.03, "lower_mark_eV": -5.2, "upper_mark_eV": -0.8}}, "states_at_the_fermi_level_per_eV_per_atom": 0.1, "mean_states_per_eV_per_atom_in_ranges_from_the_fermi_level": {"−1.5 to 0 eV": 0.78, "−0.3 to 0 eV": 0.23, "0 to 0.3 eV": 0.24, "0 to 1.5 eV": 0.72}, "shares_at_the_fermi_level_percent": {"Ti 3d": 64, "Te 5p": 20, "Pd 4d": 12, "the rest": 4}, "states_at_the_fermi_level_per_eV_per_atom_of_its_element": {"Pd 4d": 0.051, "Ti 3d": 0.27, "Te 5s": 0.001, "Te 5p": 0.04}}, "structure": {"cell": {"a": 8.205, "b": 6.527, "c": 8.272, "beta": 116.16}, "sites": [["Pd", "4e", 0.1135, 0.1562, 0.0633], ["Ti", "4e", 0.0322, 0.5316, 0.8146], ["Te", "4e", 0.2218, 0.7277, 0.1591], ["Te", "4e", 0.3182, 0.2343, 0.405]], "relaxed_in": "r²SCAN+rVV10", "starting_structure": "a calculated one from the Open Quantum Materials Database"}, "ground_state": {"method": "r²SCAN+rVV10", "program": "our DFT code", "energy_above_hull_meV_per_atom": 32, "magnetic_order": "none"}, "notes_on_the_results": {"notes": ["Within 1.5 eV of the Fermi level the density of states, per eV and atom and averaged over about 0.1 eV, is highest (1.39) at the upper end of that range. Within 1.5 eV of the Fermi level it is lowest (0.094) at −0.05 eV.", "The remaining notes are on the crystal's structure and ground state.", "The ground state's bands, in r²SCAN+rVV10, touch or overlap only slightly, and that functional can close a real gap.", "Spin–orbit coupling takes the ground state's density of states at the Fermi level from 0.10 to 0.13 per eV per atom."]}, "run_times": {"this_property": ["Our DFT code, r²SCAN+rVV10 single point with density of states (16 atoms, 150 k-points, 810-point k-mesh for the density of states): 68 s on 16 vCPUs (AMD EPYC)."]}}